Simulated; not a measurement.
{"formula": "SrIrPdSi2", "space_group": "I-4m2", "property": "Bader charges", "method": {"name": "r²SCAN, with Bader's analysis of the density", "program": "our DFT code", "known_error": "In our tests on over 100 crystals, our DFT code's and VASP's mean charges of an element differed by 0.01 e in the median, and by about 0.3 e at most, in perchlorates, where our DFT code's match a calculation with all the electrons."}, "notes": ["A Bader charge is not an oxidation state: in a salt it's usually smaller, and in an alloy it also counts how the atoms share the space.", "Our own script averages the atoms' charges, and gives any maximum of the density on a bond between two like atoms of a non-metal or metalloid to those atoms.", "Electrons between the atoms, as in an electride, count as an atom's unless the density has a maximum there.", "The values leave out spin–orbit coupling."], "structure": {"cell": {"a": 4.183, "c": 10.357}, "sites": [["Sr", "2a", 0, 0, 0], ["Ir", "2c", 0, 0.5, 0.25], ["Pd", "2d", 0, 0.5, 0.75], ["Si", "4e", 0, 0, 0.3698]], "relaxed_in": "r²SCAN", "starting_structure": "a calculated one from the Open Quantum Materials Database"}, "values": {"mean_charges_e": {"Sr": 1.39, "Ir": -1.46, "Pd": -0.71, "Si": 0.4}, "mean_basin_volumes_Å3": {"Sr": 16.9, "Ir": 23.6, "Pd": 19.1, "Si": 15.5}}, "ground_state": {"method": "r²SCAN", "program": "our DFT code", "energy_above_hull_meV_per_atom": 52, "magnetic_order": "none"}, "run_times": {"this_property": ["Our DFT code, r²SCAN single point with Bader charges (5 atoms, 972 k-points): 16 s on 4 vCPUs (AMD EPYC)."]}}